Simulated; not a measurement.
{"formula": "C20H22N2NiO10S2", "space_group": "P-1", "property": "magnetic ground state among collinear orders", "method": {"name": "r²SCAN+rVV10", "program": "dft", "known_error": "On insulators without a U in our tests, it told rightly whether a magnet has a net moment or is an antiferromagnet in 124 of 135, missed measured ordered moments by 0.4 μB on average, and gave an order to 9 of 22 that really have none. Its competing phases and elements may have used any of our builds. Put on one zero, their energies agreed within 0.13 meV per atom in nine of ten, but about one magnetic run in fifty ended in another state."}, "notes": ["The moments are spins alone, and a site's is that within a sphere whose radius is about 0.4 of its atom's shortest bond.", "Without a U, the gap in r²SCAN+rVV10 of a compound with moments on an open d shell can be several times too narrow."], "caution": "Some of these results are doubtful; see the notes after them.", "values": {"magnetic_order": "ferromagnetic", "kind_of_order_is_decided_in_this_method": false, "net_moment_μB_per_formula_unit": 2.0, "magnetisation_T": 0.042, "site_moments_μB": {"N": 0.04, "Ni": 1.66}, "list_of_orders": [{"order": "spins opposed in none of the Ni–Ni pairs at 8.26 Å, all at 8.54 Å and none at 9.07 Å", "energy_meV_per_magnetic_atom": -0.4}, {"order": "spins opposed in all of the Ni–Ni pairs at 8.26 Å, all at 8.54 Å and none at 9.07 Å", "energy_meV_per_magnetic_atom": -0.4}, {"order": "spins opposed in none of the Ni–Ni pairs at 8.26 Å, none at 8.54 Å and all at 9.07 Å", "energy_meV_per_magnetic_atom": -0.4}, {"order": "spins opposed in all of the Ni–Ni pairs at 8.26 Å, none at 8.54 Å and all at 9.07 Å", "energy_meV_per_magnetic_atom": -0.4}, {"order": "parallel spins", "energy_meV_per_magnetic_atom": 0}]}, "structure": {"cell": {"a": 8.264, "b": 8.543, "c": 9.072, "alpha": 101.6, "beta": 90.37, "gamma": 117.93}, "sites": [["N", "2i", 0.0077, 0.8222, 0.8174], ["H", "2i", 0.068, 0.066, 0.3331], ["H", "2i", 0.0712, 0.2798, 0.5608], ["H", "2i", 0.0841, 0.4653, 0.7377], ["H", "2i", 0.0847, 0.6914, 0.9493], ["H", "2i", 0.202, 0.333, 0.9449], ["H", "2i", 0.2502, 0.1877, 0.8564], ["H", "2i", 0.2516, 0.952, 0.1369], ["H", "2i", 0.3369, 0.0735, 0.0198], ["H", "2i", 0.3954, 0.8563, 0.4716], ["H", "2i", 0.4593, 0.4275, 0.1852], ["H", "2i", 0.468, 0.7738, 0.7], ["Ni", "1a", 0, 0, 0], ["C", "2i", 0.0038, 0.5685, 0.5659], ["C", "2i", 0.0337, 0.1717, 0.3236], ["C", "2i", 0.0359, 0.2933, 0.4506], ["C", "2i", 0.0504, 0.566, 0.7134], ["C", "2i", 0.0506, 0.6933, 0.8343], ["C", "2i", 0.4268, 0.6473, 0.3165], ["C", "2i", 0.429, 0.7466, 0.4617], ["C", "2i", 0.4614, 0.5027, 0.2974], ["C", "2i", 0.4666, 0.699, 0.588], ["C", "2i", 0.4986, 0.4501, 0.4262], ["O", "2i", 0.1459, 0.2072, 0.8851], ["O", "2i", 0.2521, 0.0515, 0.0974], ["O", "2i", 0.2454, 0.7752, 0.1947], ["O", "2i", 0.3307, 0.5711, 0.0247], ["O", "2i", 0.4347, 0.1219, 0.8509], ["S", "2i", 0.3864, 0.7206, 0.1581]], "relaxed_in": "r²SCAN+rVV10", "starting_structure": "a measured one from the Crystallography Open Database"}, "ground_state": {"method": "r²SCAN+rVV10", "program": "dft", "energy_above_hull_meV_per_atom": 185}, "notes_on_the_results": {"notes": ["By their coarse meshes of k-points, the list's energies can be several meV off.", "Its volume ends 5% smaller than in the measured structure from which it began. The calculation leaves out thermal and zero-point expansion.", "The magnetic order is undecided, since the lowest states are too close to rank with confidence. One of them has opposed spins and no net moment, and the values are for another. The spins lie 8.3 Å or more apart and hardly couple, so they would be paramagnetic at all but the lowest temperatures.", "No state is clearly lower than this one, of those found from nine collinear starts. The list's distances and energies, per Ni, are from rougher runs with fewer k-points, on the structure relaxed from parallel spins. With the full k-points, and relaxed only where that promised a gain, the best other state lies 0.3 meV per Ni lower. That is so slight that parallel spins are shown by convention. The list leaves out further states, from 0.0 up.", "Removing the spin costs 1.8 eV with no atom moved, so that wasn't relaxed."]}}